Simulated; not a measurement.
{"molecule": "SbClBr", "what": "The cross section and rate for the ionisation of bromochloroantimony by electrons, with its polarisability, in the gas", "formula": "BrClSb", "about": "Each species is calculated as one molecule in vacuum, in its lowest form found. Molecules are chosen to fill series, and some have never been made.", "series": ["The ions of MClBr, in the gas", "The ions of SbBrX, in the gas", "The ions of SbClX, in the gas", "The ions of SbClₙBr, in the gas", "The ions of SbCl₂₋ₙBrₙ, in the gas", "The ions of SbClBrₙ, in the gas"], "method": {"structure": "The lowest form found of the neutral, a doublet, from starts that the learned potential OrbMol-v2 proposed. It was relaxed in ωB97X-D3(BJ), in PySCF.", "cross_section": "The binary-encounter-Bethe (BEB) model of Kim and Rudd (Phys. Rev. A 50, 3954), a formula with no fitted constant, on the binding and kinetic energies of Hartree–Fock orbitals from PySCF 2.15.1. Those are in def2-TZVP. The level with the largest share (92%) of the orbital that ωB97X-D3(BJ)'s ion lacks is moved to ωB97M-V's vertical ionisation energy, as is any that lies above that, and the others keep Hartree–Fock's energies, which are often too deep. The rates depend strongly on those levels, so they're rougher than the peak. It's the total over all the ions that a collision gives, but leaves out excitation followed by autoionisation. Orbitals of like energies are listed together. Atoms beyond Ne have that basis uncontracted, and SBKJC core potentials, after Huo and Kim (Chem. Phys. Lett. 319, 576). Ionisation from those cores is left out.", "on_G₀W₀'s_levels": "The same sum, on ωB97X-D3(BJ)'s orbitals in that basis, with their binding energies from PySCF's G₀W₀ (density-fitted, by analytic continuation), and with no level moved. Each estimates a band of the photoelectron spectrum, without spin–orbit coupling, though beyond about 20 eV a real band often breaks up into satellites. Levels that DFT puts deeper than 40 eV only keep DFT's energies, and are marked so. A level's make-up is Löwdin's, in the free atoms' orbitals. Each spin has levels of its own, which only roughly stand for the ion's multiplets.", "dipole_and_polarisability": "ωB97M-V without its VV10 term, in PySCF, with all electrons in x2c-TZVPPall and diffuse functions. The polarisability is the electronic part alone, from the dipole in small static fields."}, "checks_against_measurements": ["On 13 measured peak cross sections of main-group molecules (etchants, CO2 and halides of Si, Ga, Ge and Sn), BEB on Hartree–Fock's levels is off by a mean of 1.54 Å² (20.6%), and it misses the limits that were set beforehand (20% in values, 50% in their differences, and 85% of those with the right sign). Its mean signed error is -9.8%, and its largest is 3.71 Å². Its differences between related molecules are 38% off, and 10 of the 11 that are clearly not zero have the right sign. On those 13, BEB on G₀W₀'s levels is off by 22.7%, and misses the limits too. On 7 more (alcohols, oxides of nitrogen and C2H2), which are too few to judge, the two are off by 12.5% and 20.6%, or 16.1% and 19.5% with a rough value for SiMe4.", "The rates, and the cross sections away from the peak, aren't checked.", "On 240 measured photoelectron bands up to 20 eV, of 50 small closed-shell molecules with no metal (matched in order), G₀W₀ is off by a mean of 0.24 eV (1.6%) and at most 1.0 eV, which passes the limit of 3% that was set beforehand. On 58 measured first bands of closed shells, many with heavy atoms, G₀W₀ is off by a mean of 0.15 eV (1.3%) and at most 0.5 eV, which passes the limit of 3% that was set beforehand. Radicals' aren't checked.", "On 16 measured polarisabilities (of hydrides, halides, three metallocenes and OsO4), ωB97M-V is off by a mean of 0.31 Å³ (3.6%), which passes the limit of 6% that was set beforehand, as do its trends. It had no case like this one, so this counts as unchecked."], "vertical_ionisation_energy_eV": {"ωB97M-V": 8.33, "PBE0-D3(BJ)": 8.27, "r²SCAN-D4": 8.24, "B2GP-PLYP-D3(BJ)": 8.2, "CCSD(T)": 8.21}, "Hartree–Fock_orbitals_[binding_eV,kinetic_eV,electrons]": [[8.9, 14.7, 1, "moved to the ionisation energy"], [10.9, 17.0, 1], [11.3, 18.0, 1], [11.6, 17.5, 1], [11.6, 19.6, 2], [12.2, 18.1, 1], [12.8, 21.1, 1], [13.3, 19.0, 2], [13.6, 19.0, 1], [14.0, 19.0, 2], [18.5, 12.3, 1], [20.0, 11.4, 1], [28.1, 13.0, 2], [29.7, 13.4, 2]], "BEB_cross_section_Å²": {"10 eV": 0.265, "12 eV": 0.756, "15 eV": 2.59, "20 eV": 5.58, "30 eV": 9.09, "50 eV": 11.4, "70 eV": 11.4, "100 eV": 10.6, "200 eV": 7.86, "500 eV": 4.37, "1000 eV": 2.58}, "its_peak": {"eV": 60, "Å²": 11.5}, "BEB_rate_coefficient_for_Maxwellian_electrons_m³_per_s": {"kT = 2 eV": {"value": 4.8e-16, "with_the_methods'_highest_and_lowest_ionisation_energies": [4.8e-16, 5.1e-16]}, "kT = 3 eV": {"value": 3.5e-15, "with_the_methods'_highest_and_lowest_ionisation_energies": [3.5e-15, 3.6e-15]}, "kT = 5 eV": {"value": 2e-14, "with_the_methods'_highest_and_lowest_ionisation_energies": [2e-14, 2.1e-14]}, "kT = 10 eV": {"value": 9.4e-14, "with_the_methods'_highest_and_lowest_ionisation_energies": [9.4e-14, 9.5e-14]}}, "on_G₀W₀'s_levels": {"G₀W₀_levels_[binding_eV,kinetic_eV,electrons,make-up]": [[8.4, 14.9, 1, "73% Sb 5p"], [10.8, 18.4, 2, "62% Br 4p"], [11.0, 18.2, 1, "83% Br 4p"], [11.0, 20.5, 1, "56% Br 4p, 36% Cl 3p"], [11.2, 20.7, 1, "45% Cl 3p, 40% Br 4p"], [11.4, 18.8, 1, "73% Br 4p, 22% Cl 3p"], [12.1, 20.1, 1, "79% Cl 3p"], [12.6, 18.2, 3, "61% Cl 3p"], [13.3, 19.0, 2, "46% Cl 3p, 30% Br 4p"], [17.3, 12.0, 1, "58% Sb 5s"], [18.2, 11.6, 1, "63% Sb 5s"], [24.2, 13.5, 2, "76% Br 4s"], [25.2, 13.0, 2, "71% Cl 3s"]], "BEB_cross_section_Å²": {"10 eV": 0.245, "12 eV": 0.932, "15 eV": 3.15, "20 eV": 6.4, "30 eV": 10.2, "50 eV": 12.5, "70 eV": 12.5, "100 eV": 11.5, "200 eV": 8.49, "500 eV": 4.69, "1000 eV": 2.77}, "its_peak": {"eV": 58, "Å²": 12.7}, "BEB_rate_coefficient_for_Maxwellian_electrons_m³_per_s": {"kT = 2 eV": 5.5e-16, "kT = 3 eV": 4e-15, "kT = 5 eV": 2.3e-14, "kT = 10 eV": 1.1e-13}, "agreement": "Its first level, at 8.41 eV, is 1% above ωB97M-V's vertical ionisation energy without its spin–orbit shift. Its peak is 10% above that on Hartree–Fock's levels, and its rate at kT = 3 eV is 16% above theirs."}, "in_ωB97M-V": {"dipole_moment_D": 2.34, "mean_polarisability_Å³": 11.6}, "atoms_in_ωB97X-D3(BJ)_Å": "Sb 0.000 0.000 0.000; Cl -0.178 0.341 2.294; Br 1.911 -1.560 0.026", "run_times": ["ωB97X-D3(BJ) relaxations of a neutral species, with its vibrations, and its single points in four functionals and with spin–orbit coupling, and its ions at that structure, its Hartree–Fock orbitals and its dipole in small fields, in PySCF (3 atoms): 218 s on 4 vCPUs (AMD EPYC).", "ωB97X-D3(BJ) single points of a neutral and its cation, with the neutral's Hartree–Fock orbitals and G0W0 levels, in PySCF (3 atoms): 62 s on 4 vCPUs (AMD EPYC)."]}